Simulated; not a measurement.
{"formula": "Dy2O3", "space_group": "Ia-3", "property": "a dopant's or impurity's charge states, levels and formation energy", "of": {"defect": "P on Dy's site", "site": ["Dy", "8a", 0, 0, 0]}, "series": ["Guests on Dy's site in Dy2O3 (Ia-3)", "P on Dy's site in different crystals"], "results": {"r²SCAN": {"method": {"name": "r²SCAN supercell at one k-point, searched from several starting structures in PBEsol, corrected for its size, and set against HSE06's band edges, with the energies of the states that are stable or nearly so from a larger supercell of 160 atoms", "program": "VASP 6.6.1 for the supercells and the alignment of the band edges, and our DFT code for the host's permittivities, gap in HSE06 and competing phases, with our own scripts for the search, the relaxations and the size correction", "known_error": "As it's run here, against 16 measured levels of s and p elements on a site (12 in Si or Ge), this method was 0.09 eV off on average, or 7% of the gap (34% at worst), where guessing mid-gap is 31% off. That passed our mark. It gave no value for 2 more. The tests of the method as it's run here weren't blind: the calculation, and our rules for which values count, were refined after results on those cases had been seen, though nothing was fitted to them. Formation energies were checked only for 8 interstitial 3d metals in Si, and were 0.43 eV (16%) from measured ones on average, and mostly too low.", "formation_energies": "They are VASP's, all lowered by 0.27 eV, which is our DFT code's difference from it on single points at a charge of +2, each with its own elements. That is because VASP's PAW files here are lighter. For these runs in our DFT code, VASP's structures were stretched evenly by 0.67% in length, to its own lattice for this crystal."}, "values": {"host_band_gap_in_HSE06_eV": 5.45, "stable_charges": [2, 0], "further_charges_may_be_stable": true, "transition_levels": [{"charges": "+2/0", "above_valence_band_eV": 3.24, "below_conduction_band_eV": 2.21}], "formation_energy_with_fermi_level_at_valence_band_top_eV": {"+2": 0.38, "+1": 4.14, "0": 6.86}, "formation_energy_with_fermi_level_in_mid_gap_eV": 5.83, "growth_for_these_energies": {"chemical_potentials_from_elements_at_0_K_eV": {"P": 0.0, "Dy": 0.0}}}, "bader_charges": {"method": "Bader's partition of r²SCAN's density in our DFT code, on VASP's structures and spins, in units of e. They are usually much smaller than formal charges. For these runs in our DFT code, VASP's structures were stretched evenly by 0.67% in length, to its own lattice for this crystal.", "by_the_cell's_charge": {"+2": {"guest": 3.83, "atom_that_it_replaces": 2.17, "nearest_neighbours": [{"element": "O", "count": 4, "mean_charge": -1.57, "in_the_perfect_crystal": -1.44}]}, "0": {"guest": 2.23, "atom_that_it_replaces": 2.17, "nearest_neighbours": [{"element": "O", "count": 3, "mean_charge": -1.52, "in_the_perfect_crystal": -1.44}]}}}, "second_code": {"method": "Our DFT code repeated the stable states in r²SCAN as single points on VASP's structures and spins, with its own PAW files and its own energies of the elements. It then searched each for a lower electronic state, with the spin free and the atoms held. The structures, the band edges, any change in a larger supercell and any hydrogen-like estimate are taken from the first calculation, so those aren't checked. For these runs in our DFT code, VASP's structures were stretched evenly by 0.67% in length, to its own lattice for this crystal.", "levels_above_valence_band": {"(+2/0)": {"VASP_eV": 3.24, "dft_eV": 3.24, "difference_as_percent_of_the_gap": 0.1}}, "formation_energy_from_the_elements_in_mid_gap": {"VASP_eV": 6.11, "dft_eV": 5.83, "difference_as_percent": -4.5}, "search_by_charge": {"+2": "It found no state more than 0.05 eV lower.", "0": "It found no state more than 0.05 eV lower."}}, "g0w0": {"method": "Our DFT code ran G₀W₀ from r²SCAN, without spin–orbit coupling, on the host's own cell, with a k-mesh of 2×2×2, and on the defect's closed shells, with the supercell's 80 sites and one k-point. A closed shell's quasiparticle gives the level with the atoms held, and our own code corrects that for the cell's size, taking its charge as a point. VASP's energy of the relaxation that follows is added where an electron leaves, and subtracted where one arrives. A level that takes several electrons at once is the mean of its steps. These levels weren't converged in the cell's size or checked against measurements, and a d or f level can depend strongly on the functional from which G₀W₀ starts.", "host's_gap_eV": 5.9, "levels": {"(+2/0)": {"r²SCAN's_level_as_percent_of_HSE06's_gap": 59, "G₀W₀'s_level_above_its_valence_band_eV": 3.39, "as_percent_of_its_gap": 57, "steps": [{"from_charge": 2, "to_charge": 1, "G₀W₀'s_level_with_the_atoms_held_eV": 5.4, "r²SCAN's_relaxation_energy_eV": 1.28, "change_in_a_larger_supercell_eV": -0.04}, {"from_charge": 0, "to_charge": 1, "G₀W₀'s_level_with_the_atoms_held_eV": 1.24, "r²SCAN's_relaxation_energy_eV": 1.42, "change_in_a_larger_supercell_eV": 0.04}]}}}}, "HSE06": {"method": {"name": "HSE06 supercell at one k-point, with the atoms relaxed from where r²SCAN left them after a search in PBEsol, and corrected for its size, with r²SCAN's changes of energy in a larger supercell of 160 atoms", "program": "Our DFT code, after the semilocal runs in VASP 6.6.1, with our own scripts for the search, the relaxations and the size correction", "known_error": "As it's run here, against 18 measured levels of s and p elements on a site (13 in Si or Ge), this method was 0.08 eV off on average, or 9% of the gap (36% at worst), and mostly too high, where guessing mid-gap is 32% off. That passed our mark. The tests of the method as it's run here weren't blind: the calculation, and our rules for which values count, were refined after results on those cases had been seen, though nothing was fitted to them."}, "values": {"host_band_gap_eV": 5.46, "stable_charges": [2, 0], "further_charges_may_be_stable": true, "transition_levels": [{"charges": "+2/0", "above_valence_band_eV": 3.34, "below_conduction_band_eV": 2.13}]}}, "DD-RSH-CAM": {"method": {"name": "DD-RSH-CAM supercell at one k-point, with the atoms relaxed from where r²SCAN left them after a search in PBEsol, and corrected for its size, with r²SCAN's changes of energy in a larger supercell of 160 atoms", "program": "Our DFT code, after the semilocal runs in VASP 6.6.1, with our own scripts for the search, the relaxations and the size correction", "known_error": "As it's run here, against 16 measured levels of s and p elements on a site (13 in Si or Ge), this method was 0.10 eV off on average, or 10% of the gap (42% at worst), and mostly too high, where guessing mid-gap is 31% off. That passed our mark. It gave no value for 2 more. The tests of the method as it's run here weren't blind: the calculation, and our rules for which values count, were refined after results on those cases had been seen, though nothing was fitted to them."}, "values": {"host_band_gap_eV": 6.73, "stable_charges": [2, 0], "further_charges_may_be_stable": true, "transition_levels": [{"charges": "+2/0", "above_valence_band_eV": 4.45, "below_conduction_band_eV": 2.28}]}}}, "agreement": "The functionals r²SCAN, HSE06 and DD-RSH-CAM agree that this defect can turn positive (a donor level), and that it is stable at a charge of +2 and 0. A level counts here however deep it is, and needn't dope the crystal. Further charges may be stable in each. The one level that can be compared is (+2/0): r²SCAN, HSE06 and DD-RSH-CAM put it 59%, 61% and 66% of the way up their gaps, and differ by 7% of the gap. These results aren't independent: the hybrids start from r²SCAN's structures and spins, or from each other's, and try no other charge, and r²SCAN takes HSE06's band edges.", "formation_energy_from_the_elements_in_mid_gap": {"about": "The guest comes from its element at 0 K, and any atom that it replaces returns to its own, so no compound limits their chemical potentials. The Fermi level is in the middle of HSE06's gap, and each method has its own lowest charge there. The elements have r²SCAN's structures and magnetic orders in each method, but for weak moments and moves worth under 0.05 eV, and any change that r²SCAN found in a larger supercell is added in each. Unless it's noted otherwise, the r²SCAN and rev-vdW-DF2 values are VASP's, shifted by our DFT code's difference from it on single points in r²SCAN. The HSE06 value comes from the same code and supercells as its levels, with no dispersion forces. The rev-vdW-DF2 value comes from single points in VASP on r²SCAN's structures and spins, at each charge within 0.5 eV of the lowest in r²SCAN. HSE06's and rev-vdW-DF2's formation energies haven't been checked against measurements. The shift of VASP's values is 0.27 eV downwards. The 4f electrons of Dy are held in the core, in the metal too, which may move all these values alike by some tenths of an eV.", "r²SCAN": {"program": "VASP, shifted towards our DFT code", "charge": 2, "energy_eV": 5.83}, "HSE06": {"no_value": "It isn't settled in this method."}, "rev-vdW-DF2": {"program": "VASP, shifted towards our DFT code", "charge": 2, "energy_eV": 6.06}, "agreement": {"on_the_sign": "they agree", "spread_eV": 0.23, "spread_as_percent_of_the_mean_size": 4}}, "explaining_quantities": {"about": "These are for the first supercell, and the charges that came out stable, except those whose energy is only an estimate. Each functional relaxes from the last one's structure, and stops once it's predicted to gain under 8 meV more (16 in r²SCAN, after its first step), so distances may be a few hundredths of an Å off its own minimum, or still the last one's. One k-point can split bonds that should be equal, by as much as 6% for a soft centre in a narrow gap, and so a splitting of that size doesn't show a real distortion. A guest's move off its site may be false too. Orbitals are Kohn–Sham ones at the supercell's one k-point, which misses the band edges, and count from that functional's own valence-band top with no correction for the cell's charge, so they aren't transition levels. The nearest atoms needn't all be bonded.", "host_band_edges_on_r²SCAN's_structure_with_the_mean_potentials_aligned": {"r²SCAN": {"valence_band_top_eV": 0.0, "conduction_band_bottom_eV": 4.52}, "HSE06": {"valence_band_top_eV": -0.75, "conduction_band_bottom_eV": 4.7}}, "host_static_permittivity_in_r²SCAN_principal_values": [12.7, 12.7, 12.7], "r²SCAN": {"moments_and_shares": "within VASP's atomic spheres", "nearest_atoms_of_the_replaced_atom_Å": {"O": [2.28, 2.28, 2.28, 2.28, 2.28, 2.28]}, "by_charge": {"+2": {"nearest_atoms_Å": {"O": [1.54, 1.55, 1.57, 1.58, 3.22], "Dy": [3.05]}, "guest_off_its_site_Å": 0.7, "largest_move_of_a_host_atom_Å": 0.95, "the_cell's_moment_μB": 0, "highest_filled_orbital": {"eV": 0.25, "percent_on_the_guest": 0}, "lowest_empty_orbital": {"eV": 4.4, "percent_on_the_guest": 2}}, "0": {"nearest_atoms_Å": {"O": [1.68, 1.69, 1.7, 2.97, 2.98, 3.09]}, "guest_off_its_site_Å": 0.56, "largest_move_of_a_host_atom_Å": 0.46, "the_cell's_moment_μB": 0, "highest_filled_orbital": {"eV": 1.33, "percent_on_the_guest": 34}, "lowest_empty_orbital": {"eV": 4.85, "percent_on_the_guest": 3}}}}, "HSE06": {"moments_and_shares": "Hirshfeld's and Voronoi's, in our DFT code", "nearest_atoms_of_the_replaced_atom_Å": {"O": [2.28, 2.28, 2.28, 2.28, 2.28, 2.28]}, "by_charge": {"+2": {"nearest_atoms_Å": {"O": [1.54, 1.54, 1.57, 1.58, 3.22], "Dy": [3.05]}, "guest_off_its_site_Å": 0.69, "largest_move_of_a_host_atom_Å": 0.95, "the_cell's_moment_μB": 0, "highest_filled_orbital": {"eV": 0.21, "percent_on_the_guest": 0}, "lowest_empty_orbital": {"eV": 5.37, "percent_on_the_guest": 2}}, "0": {"nearest_atoms_Å": {"O": [1.67, 1.67, 1.69, 2.96, 2.96, 3.06]}, "guest_off_its_site_Å": 0.54, "largest_move_of_a_host_atom_Å": 0.47, "the_cell's_moment_μB": 0, "highest_filled_orbital": {"eV": 1.53, "percent_on_the_guest": 42}, "lowest_empty_orbital": {"eV": 5.8, "percent_on_the_guest": 2}}}}, "DD-RSH-CAM": {"moments_and_shares": "Hirshfeld's and Voronoi's, in our DFT code", "nearest_atoms_of_the_replaced_atom_Å": {"O": [2.28, 2.28, 2.28, 2.28, 2.28, 2.28]}, "by_charge": {"+2": {"nearest_atoms_Å": {"O": [1.52, 1.53, 1.56, 1.56], "Dy": [3.04, 3.23]}, "guest_off_its_site_Å": 0.7, "largest_move_of_a_host_atom_Å": 0.96, "the_cell's_moment_μB": 0, "highest_filled_orbital": {"eV": 0.25, "percent_on_the_guest": 0}, "lowest_empty_orbital": {"eV": 6.68, "percent_on_the_guest": 2}}, "0": {"nearest_atoms_Å": {"O": [1.63, 1.64, 1.65, 3.01, 3.01], "Dy": [3.13]}, "guest_off_its_site_Å": 0.58, "largest_move_of_a_host_atom_Å": 0.49, "the_cell's_moment_μB": 0, "highest_filled_orbital": {"eV": 2.02, "percent_on_the_guest": 47}, "lowest_empty_orbital": {"eV": 7.13, "percent_on_the_guest": 2}}}}}, "structure": {"host": {"relaxed_in": "r²SCAN", "relaxed_by": "VASP 6.6.1", "cell": {"a": 10.599}, "sites": [["Dy", "8a", 0, 0, 0], ["Dy", "24d", 0.2823, 0, 0.25], ["O", "48e", 0.0986, 0.1412, 0.6295]], "starting_structure": "a calculated one from the Materials Project"}, "defect_in_r²SCAN": {"supercell_vectors_Å": [[0.0, 0.0, -10.599], [0.0, 10.599, 0.0], [10.599, 0.0, 0.0]], "the_16_nearest_atoms_from_the_guest_by_charge_Å": {"+2": [["O", 0.45, -1.42, -0.4], ["O", -0.54, 0.47, 1.37], ["O", 1.25, 0.88, -0.39], ["O", -1.13, 0.48, -0.99], ["Dy", 0.03, 2.36, -1.94], ["O", -1.72, -2.06, 1.78], ["O", 1.54, -1.73, 2.26], ["Dy", 2.36, -0.4, -2.18], ["Dy", -2.67, 1.84, 0.48], ["O", 1.1, 1.05, -3.39], ["Dy", -3.0, -0.55, -2.18], ["Dy", 2.7, 2.54, 0.56], ["O", -1.49, 3.4, -0.61], ["O", -1.35, -1.5, -3.28], ["Dy", 2.66, -2.73, 0.68], ["O", 1.04, 3.29, 1.86]], "0": [["O", 0.84, -0.6, 1.32], ["O", 0.94, 1.25, -0.63], ["O", 0.53, -1.19, -1.09], ["O", -2.05, 1.47, -1.57], ["O", -2.21, -1.36, 1.47], ["O", -1.74, 1.89, 1.71], ["Dy", 2.25, -2.19, 0.17], ["Dy", 1.88, 0.17, -2.53], ["Dy", -0.59, -2.45, 2.46], ["Dy", -0.56, 2.84, -2.15], ["Dy", -0.54, -2.47, -2.79], ["O", 3.42, -0.92, -1.33], ["Dy", 2.5, 0.21, 2.84], ["Dy", 2.15, 3.16, 0.25], ["O", 3.3, 1.54, 1.24], ["Dy", -2.78, 0.23, 2.8]]}}}, "notes": {"on all the methods": ["Charges from +2 to 0 were calculated, in a supercell of 80 atoms whose images lie 10.6 Å apart. There, at one mean-value k-point, away from Γ, VASP relaxed 57 defect structures with PBEsol, and then, with r²SCAN, the best at each charge that the defect held. A relaxation stops, often at its first step in the second functional, once it is predicted to gain under 4 meV more in the first or 8 meV in the second (16 after its first step), and that gain is counted. One that runs out of steps may have up to 50 meV left. The size correction (after Kumagai and Oba) uses a static permittivity of 12.7. Of the structures in PBEsol, 28 began from random distortions on the reported site, at charges of +2, +1 and 0. Where PBEsol left other forms near the best there, the lowest few were relaxed in r²SCAN too. Last, three in PBEsol began from the best structure of a nearby charge. That stage, with its finds carried to nearby charges, lowered the first supercell's own state by 1.17 eV at +2. Each of two sites of Dy had its own search through the charges. The numbers here are for the site Dy1, on which the defect costs least in r²SCAN, to within 0.05 eV, at a charge of 0.", "No run was made at a negative charge, since the search stops where PBEsol shows no level of the defect's own for more electrons, so such a state isn't ruled out.", "The levels on the other site are only for information, and are from r²SCAN's energies in the first supercell, counted from HSE06's valence-band top. On Dy2 it costs 0.89 eV less in mid-gap, and has (+2/0) at 3.71 eV.", "Only the nearest neighbours are listed, so longer bonds may be left out.", "An element's sites are numbered in the order in which the structure lists them.", "Every value leaves out spin–orbit coupling, which in r²SCAN narrows the host's gap by 0.02 eV (0%).", "The host was relaxed with its symmetry kept. On a coarser k-mesh that both codes took, VASP's gap with the supercell's PAW files differs from our DFT code's in HSE06 by +0.041 eV (+0.7%), and in DD-RSH-CAM by +0.044 eV (+0.7%). The conduction-band bottom is set by our DFT code's gap, so depths below it from VASP's cells would change by as much against VASP's own.", "DD-RSH-CAM's share of exact exchange comes from the electronic permittivity in r²SCAN, and wasn't made self-consistent. Fitted to the screening in the random-phase approximation on r²SCAN's bands, its inverse range is 1.41 Å⁻¹.", "The search can still miss a lower structure. In 91 settled defects of a random sample, twelve further random starting structures at each charge that they held lowered the least energy at some Fermi level by over 0.1 eV in 11, in r²SCAN's first supercell. The median of those falls was 0.4 eV (17% of the gap), and the largest 1.9 eV. Counting unstable charges too, 27 of 424 states fell by over 0.1 eV. This record's values include no such further random structures.", "Our DFT code ran the hybrids, and any G₀W₀, on VASP's lattice, where its own r²SCAN has this crystal under a pressure of 3.3 GPa. ", "To scale any error here, 0.1 eV is 1.8% of this crystal's gap in HSE06. The tests and other runs of ours that the methods' notes cite mostly used earlier builds of the programs."], "on r²SCAN": ["Aligned by the mean electrostatic potential, HSE06's valence-band top lies 0.75 eV below r²SCAN's, and its conduction-band bottom 0.18 eV above r²SCAN's, whose gap is 4.52 eV with the supercell's settings. The 4f electrons of Dy are held in the core, so any band edge, level or trapping that they would bring is left out. Unless it is said below, a deep level stays put while those edges move, so its depth changes by that edge's shift.", "With r²SCAN, VASP also relaxed the states that are stable or nearly so in a larger supercell, of 160 atoms whose images lie 15.0 Å apart, and corrected them likewise. That changed their energies by +0.05 eV at +2, +0.01 eV at +1 and +0.05 eV at 0. The results include those changes, while the structures are the first cell's. Any other charge takes the change of the nearest one that was repeated. Counting from the valence-band top, the first cell alone gave (+2/0) at 3.24 eV.", "The level (+2/0) takes more than one electron at once (negative U), and there the charge +1 lies 0.53 eV higher.", "At a charge of +2, it has 4 O at 1.54 to 1.58 Å, where Dy had 6 O at 2.28 Å (of which 2 O are now 3.23 Å away), and lies 0.7 Å off the site, and 2 O atoms have moved 0.9 Å towards the defect's site. At a charge of 0, it has 3 O at 1.69 Å, where Dy had 6 O at 2.28 Å (of which 3 O are now 2.97 to 3.09 Å away), and lies 0.6 Å off the site.", "HSE06 often makes so wide a gap too narrow, by a few tenths of an eV or, in the widest, by over 2 eV, so levels may lie further from one edge or both than is given, and one just inside the true gap may be missed. The edges' error also passes into the formation energies of charged states, and of those with a shallow or localised carrier.", "The formation energies count from the elements at 0 K, and not from a real growth, since a compound that limits that is held out so that predictions can be checked on it. So they don't tell how readily the defect forms, and may be below zero."], "on HSE06": ["Our DFT code then relaxed the perfect cell and three of the defect's structures in HSE06, on the same lattice. The perfect cell's atoms hardly moved. The valence-band top and the gap of 5.46 eV are HSE06's by our DFT code for the crystal's own cell, whose atoms were relaxed likewise, but on a k-mesh and with its symmetry kept. That widened the gap by 0.01 eV. The 4f electrons of Dy are held in the core, so any band edge, level or trapping that they would bring is left out.", "At each structure's end our DFT code searched for a lower electronic state, with the net spin free. The atoms were held in that search, so it can miss a state that is lower only once they have moved. For the states that count it found none more than 0.03 eV lower.", "With r²SCAN, VASP also relaxed the states that are stable or nearly so in a larger supercell, of 160 atoms whose images lie 15.0 Å apart, and corrected them likewise. That changed their energies by +0.05 eV at +2, +0.01 eV at +1 and +0.05 eV at 0. HSE06 wasn't run in that cell, and its energies at those charges are given the same changes. Any other charge takes the change of the nearest one that was repeated.", "As the Fermi level rises through the gap, the defect's charge goes from +2 to 0. (+2/0) lies 3.34 eV above the valence-band top and 2.13 eV below the conduction-band bottom. It takes more than one electron at once (negative U), and there the charge +1 lies 0.69 eV higher. No negative state was found to be stable in the gap.", "Counting from the valence-band top, the study from r²SCAN's energies, in HSE06's gap of 5.45 eV on r²SCAN's structure, has (+2/0) at 3.24 eV.", "At a charge of +2, it has 4 O at 1.54 to 1.58 Å, where Dy had 6 O at 2.28 Å (of which 2 O are now 3.22 Å away), and lies 0.7 Å off the site, and 2 O atoms have moved 0.9 Å towards the defect's site. At a charge of 0, it has 3 O at 1.68 Å, where Dy had 6 O at 2.28 Å (of which 3 O are now 2.96 to 3.06 Å away), and lies 0.5 Å off the site.", "The defect's own relaxation in HSE06 gained 0.01 eV at +2, 0.02 eV at +1 and 0.03 eV at 0.", "HSE06 often makes so wide a gap too narrow, by a few tenths of an eV or, in the widest, by over 2 eV, so levels may lie further from one edge or both than is given, and one just inside the true gap may be missed."], "on DD-RSH-CAM": ["Our DFT code then relaxed the perfect cell and three of the defect's structures in DD-RSH-CAM, on the same lattice. The perfect cell's atoms hardly moved. The valence-band top and the gap of 6.73 eV are DD-RSH-CAM's by our DFT code for the crystal's own cell, whose atoms were relaxed likewise, but on a k-mesh and with its symmetry kept. That narrowed the gap by 0.01 eV. The 4f electrons of Dy are held in the core, so any band edge, level or trapping that they would bring is left out. DD-RSH-CAM's share of exact exchange falls from 100% at short range to 25% at long range, which is the inverse of the crystal's electronic permittivity, and is half way between at 0.3 Å.", "At each structure's end our DFT code searched for a lower electronic state, with the net spin free. The atoms were held in that search, so it can miss a state that is lower only once they have moved. For the states that count it found none more than 0.03 eV lower.", "With r²SCAN, VASP also relaxed the states that are stable or nearly so in a larger supercell, of 160 atoms whose images lie 15.0 Å apart, and corrected them likewise. That changed their energies by +0.05 eV at +2, +0.01 eV at +1 and +0.05 eV at 0. DD-RSH-CAM wasn't run in that cell, and its energies at those charges are given the same changes. Any other charge takes the change of the nearest one that was repeated.", "As the Fermi level rises through the gap, the defect's charge goes from +2 to 0. (+2/0) lies 4.45 eV above the valence-band top and 2.28 eV below the conduction-band bottom. It takes more than one electron at once (negative U), and there the charge +1 lies 0.77 eV higher. No negative state was found to be stable in the gap.", "Counting from the valence-band top, the study from r²SCAN's energies, in HSE06's gap of 5.5 eV, has (+2/0) at 3.24 eV. That puts (+2/0) 2.21 eV below HSE06's conduction-band bottom.", "At a charge of +2, it has 4 O at 1.52 to 1.56 Å, where Dy had 6 O at 2.28 Å (of which 2 O are now 3.24 Å away), and lies 0.7 Å off the site, and 2 O atoms have moved 0.9 to 1.0 Å towards the defect's site. At a charge of 0, it has 3 O at 1.64 Å, where Dy had 6 O at 2.28 Å (of which 3 O are now 3.01 to 3.13 Å away), and lies 0.6 Å off the site.", "The defect's own relaxation in DD-RSH-CAM gained 0.04 eV at +2, 0.04 eV at +1 and 0.09 eV at 0.", "In our tests on oxides of Zn, Cd or main-group metals, DD-RSH-CAM's gap was usually wider than the measured one, in nine of them by 0.7 eV on average. So this gap may be too wide, and levels may lie nearer one edge or both than is given."]}, "run_times": ["HSE06 single point, with a search for lower states, in our DFT code (80 atoms): 390 s on 8 vCPUs (AMD EPYC).", "HSE06 relaxation, with a search for lower states, in our DFT code, 4 runs (80 atoms): 262 to 1,012 s each on 8 vCPUs (AMD EPYC, Intel Xeon).", "HSE06 band edges of the host in our DFT code (40 atoms): 62 s on 16 vCPUs (AMD EPYC).", "HSE06 relaxation of the host's own cell in our DFT code (40 atoms): 125 s on 8 vCPUs (AMD EPYC).", "HSE06 band edges of the host in our DFT code (40 atoms): 200 s on 8 vCPUs (Intel Xeon).", "DD-RSH-CAM single point, with a search for lower states, in our DFT code (80 atoms): 574 s on 8 vCPUs (AMD EPYC).", "DD-RSH-CAM relaxation, with a search for lower states, in our DFT code, 4 runs (80 atoms): 232 to 2,277 s each on 8 vCPUs (AMD EPYC, Intel Xeon).", "DD-RSH-CAM band edges of the host in our DFT code (40 atoms): 78 s on 16 vCPUs (AMD EPYC).", "DD-RSH-CAM relaxation of the host's own cell in our DFT code (40 atoms): 244 s on 8 vCPUs (AMD EPYC).", "DD-RSH-CAM band edges of the host in our DFT code (40 atoms): 572 s on 8 vCPUs (Intel Xeon).", "HSE06 single point of a reference in our DFT code, 2 runs (2 to 4 atoms): 20 to 31 s each on 8 vCPUs (AMD EPYC).", "r²SCAN single point, with a search for lower states, in our DFT code, 3 runs (80 atoms): 59 to 114 s each on 8 vCPUs (AMD EPYC, Intel Xeon).", "r²SCAN single point of a reference in our DFT code, 2 runs (2 to 4 atoms): 3 to 4 s each on 8 vCPUs (AMD EPYC).", "G₀W₀ of the host in our DFT code (40 atoms): 27 s on 16 vCPUs (Intel Xeon).", "G₀W₀ of a doped supercell in our DFT code, 2 runs (80 atoms): 98 to 187 s each on 16 vCPUs (AMD EPYC, Intel Xeon)."]}